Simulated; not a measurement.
{"formula": "Cs2Mg2SnTe4", "space_group": "C2/m", "property": "effective masses", "method": {"name": "r²SCAN+rVV10 without spin–orbit coupling or phonons, as the bare bands' conductivity masses, averaged over each edge's carriers at 300 K", "program": "The DFT code and BoltzTraP2 26.3.1", "known_error": "In our tests against HSE06 with spin–orbit coupling, r²SCAN's mean masses were 8% off for the electrons of 12 semiconductors and 13% off for the holes of nine, which were mostly too light."}, "notes": ["A carrier's mass is the harmonic mean over directions.", "The distance to the next band is the least at one k-point, among the states within 0.1 eV of the edge.", "Spin–orbit coupling on its heavy atoms can change the masses markedly.", "Coordinates of k are in the reciprocal axes of the conventional cell.", "The remaining notes are on the crystal's structure and ground state.", "The gap in r²SCAN+rVV10 is typically 20 to 30% too narrow, by our tests."], "structure": {"cell": {"a": 17.192, "b": 4.647, "c": 8.923, "beta": 108.39}, "sites": [["Cs", "4i", 0.1273, 0, 0.5418], ["Mg", "4i", 0.3293, 0, 0.0217], ["Sn", "2a", 0, 0, 0], ["Te", "4i", 0.2029, 0, 0.1698], ["Te", "4i", 0.4819, 0, 0.2369]], "relaxed_in": "r²SCAN+rVV10", "starting_structure": "a calculated one from the Alexandria database"}, "values": {"electron_mass_mₑ": 0.49, "electron_masses_by_direction_mₑ": {"at 4° from a": 0.19, "along b": 1.4, "at 4° from the normal to the ab plane": 9.8}, "electron_density_of_states_mass_mₑ": 1.2, "effective_density_of_conduction_states_at_300_K_per_cm3": 3.4e+19, "conduction_bottom_at": "zone-boundary point k = (0, 0, 0.5)", "distance_to_the_next_conduction_band_eV": 0.6, "hole_mass_mₑ": 0.83, "hole_masses_by_direction_mₑ": {"along b": 0.42, "at 3° from c": 1.0, "at 3° from the normal to the bc plane": 3.8}, "hole_density_of_states_mass_mₑ": 1.8, "effective_density_of_valence_states_at_300_K_per_cm3": 5.9e+19, "valence_top_at": "near k = (1, 0.2, −0.5)", "distance_to_the_next_valence_band_eV": 1.0}, "ground_state": {"method": "r²SCAN+rVV10", "program": "dft", "energy_above_hull_meV_per_atom": 34, "magnetic_order": "none"}, "run_times": {"this_property": ["r²SCAN+rVV10 single point with band energies, 6 runs (9 atoms, 36 k-points): from 7 s (bands at 263 k-points) to 24 s (bands at 320 k-points) on 16 vCPUs, summing to 89 s.", "r²SCAN+rVV10 single point with band energies (9 atoms, 36 k-points, bands at 1 k-point): 10 s on 4 vCPUs (Intel Xeon).", "BoltzTraP2, band interpolation and Boltzmann transport (9 atoms, 2 bands, 822 irreducible k-points): 20 s on 4 vCPUs (AMD EPYC).", "Together these used 26 vCPU-minutes."]}}